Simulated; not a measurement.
{"formula": "Ca2Rh5Ge4", "space_group": "Fmmm", "property": "orbital make-up of the electronic states", "method": {"name": "r²SCAN, with Löwdin's projections of the states", "program": "our DFT code", "known_error": "In our tests on 61 crystals, our DFT code and VASP agreed within 0.05 eV on a centre and 1 point on a share nine times in ten, but another choice of orbitals often changes a share by 10 to 60% of itself, and typically moves a centre by 0.1 eV, or by 0.3 for an early metal's d and 0.7 for a metal's p."}, "notes": ["Our DFT code projects the states on free atoms' orbitals, made orthogonal by Löwdin's method, and our own script averages over energy, so counts and shares are approximate.", "A shell's centre is the mean energy of the middle 80% of its filled states, over all its element's atoms, and its marks are the means around their 10% and 90% points. Its count includes its share of the bonds, so a formally empty shell has one too.", "Energies are from the Fermi level, and states are counted down to −12 eV, or −17 for Ge 4s and Ge 4p. A shell may have gaps between its marks, so its centre is a mean and needn't be a level. Weight in a distant band can pull a mark far out, and the centre too.", "Densities of states are of both spins, and are converged to about 5%, except beside narrow peaks and in dips. Those at the Fermi level are averaged over about 0.1 eV, so beside a steep edge they take in its tail.", "The rest of the states lies in shells that aren't named, such as most elements' outer s, or in no orbital, as between the atoms. Most metals' empty p shells aren't projected on, so their neighbours' counts and shares take in part of that weight.", "The empty d shell of Ca is projected on for the shares, and not for the counts.", "The d shell of Ca is wide enough to take in part of the neighbours' states, so its weight at the Fermi level can be too high."], "structure": {"cell": {"a": 5.694, "b": 9.779, "c": 14.312}, "sites": [["Ca", "8i", 0, 0, 0.3751], ["Rh", "4a", 0, 0, 0], ["Rh", "8e", 0.25, 0.25, 0], ["Rh", "8f", 0.25, 0.25, 0.25], ["Ge", "16m", 0, 0.1593, 0.1294]], "relaxed_in": "r²SCAN", "starting_structure": "a calculated one from the Alexandria database"}, "values": {"filled_shells": {"Rh 4d": {"electrons_per_atom": 8.5, "centre_eV": -2.83, "lower_mark_eV": -5.1, "upper_mark_eV": -1.2}, "Ge 4s": {"electrons_per_atom": 1.4, "centre_eV": -9.45, "lower_mark_eV": -10.8, "upper_mark_eV": -4.6}, "Ge 4p": {"electrons_per_atom": 2.8, "centre_eV": -3.87, "lower_mark_eV": -5.9, "upper_mark_eV": -1.1}}, "states_at_the_fermi_level_per_eV_per_atom": 0.45, "mean_states_per_eV_per_atom_in_ranges_from_the_fermi_level": {"−1.5 to 0 eV": 0.59, "−0.3 to 0 eV": 0.29, "0 to 0.3 eV": 0.44, "0 to 1.5 eV": 0.48}, "shares_at_the_fermi_level_percent": {"Rh 4d": 47, "Ge 4p": 28, "Ca 3d": 10, "Ge 4s": 5, "the rest": 11}, "states_at_the_fermi_level_per_eV_per_atom_of_its_element": {"Ca 3d": 0.24, "Rh 4d": 0.46, "Ge 4s": 0.061, "Ge 4p": 0.34}}, "ground_state": {"method": "r²SCAN", "program": "our DFT code", "energy_above_hull_meV_per_atom": 64, "magnetic_order": "none"}, "notes_on_the_results": {"notes": ["Within 1.5 eV of the Fermi level the density of states, per eV and atom and averaged over about 0.1 eV, is highest (1.25) at −1.40 eV. Within 1.5 eV of the Fermi level it is lowest (0.20) at −0.30 eV."]}, "run_times": {"this_property": ["Our DFT code, r²SCAN single point with density of states, 2 runs (11 atoms, 8×8×8 k-mesh, 14×14×14 k-mesh for the density of states): 41 to 43 s each on 16 vCPUs (AMD EPYC).", "Of these, the runs added for the analysis of the shells (methods run: r²SCAN) used 11 vCPU-minutes.", "Of these, the runs added for the analysis of the Fermi level (methods run: r²SCAN) used 11 vCPU-minutes.", "A calculation may also rest on runs that weren't added for it."]}}